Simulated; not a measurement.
{"formula": "V2Ru2Ga", "space_group": "Cmcm", "property": "plasma frequency and Fermi velocity", "method": {"name": "r²SCAN", "program": "The DFT code and BoltzTraP2 26.3.1", "known_error": "In our tests on 28 metals, its plasma frequencies missed the measured ones by 13% in the median and were mostly too high, most of all in the magnets Fe and FeSn, at 1.7 and 2.6 times the measured."}, "notes": ["BoltzTraP2 interpolated the bands from 654 irreducible k-points. The sums over the Fermi surface are at 300 K, without spin–orbit coupling. The plasma frequency is Drude's, unscreened. All electrons are taken to have one mean free path λ, which isn't calculated. Correlations that make electrons heavier are left out.", "These are the figures of the magnetic order that is given, and can change much with that order."], "caution": "The crystal's structure or ground state is in some doubt; see the notes after the results.", "structure": {"cell": {"a": 3.011, "b": 21.22, "c": 4.189}, "sites": [["V", "4c", 0, 0.0519, 0.25], ["V", "4c", 0, 0.2461, 0.25], ["Ru", "4c", 0, 0.4536, 0.25], ["Ru", "4c", 0, 0.6473, 0.25], ["Ga", "4c", 0, 0.8489, 0.25]], "relaxed_in": "r²SCAN", "starting_structure": "a calculated one from the Alexandria database"}, "values": {"plasma_frequency_eV": 2.26, "rms_fermi_velocity_1e5_m_per_s": 2.75, "resistivity_times_mean_free_path_1e-16_ohm_m2": 29.9, "lowest_plasma_frequency_eV": 1.37, "highest_plasma_frequency_eV": 2.75, "resistivity_times_mean_free_path_along_best_axis_1e-16_ohm_m2": 21.7, "resistivity_times_mean_free_path_along_worst_axis_1e-16_ohm_m2": 78.1}, "ground_state": {"method": "r²SCAN", "program": "dft", "energy_above_hull_meV_per_atom": 79, "magnetic_order": "antiferromagnetic", "kind_of_order_is_decided_in_this_method": false}, "notes_on_the_results": {"notes": ["The plasma frequency is 2.75 eV along a, 2.43 along c and 1.37 along b, with a root mean square of 2.26. On their own k-mesh, these sums have 0.35 states per eV and atom at the Fermi level.", "The resistivity times λ is 21.7 × 10⁻¹⁶ Ω m² along a, 24.1 along c and 78.1 along b, with a harmonic mean of 29.9.", "The remaining notes are on the crystal's structure and ground state.", "The magnetic order is undecided, since the lowest states are too close to rank with confidence. Only some starts reach its moments, and DFT often gives such a metal moments that the real one lacks, so this one's may not be real."]}, "run_times": {"this_property": ["r²SCAN single point with band energies, 6 runs (10 atoms, 720 k-points, spin-polarised): from 42 s (bands at 112 k-points) to 68 s (bands at 320 k-points) on 16 vCPUs, summing to 5.3 min.", "BoltzTraP2, band interpolation and Boltzmann transport, 3 runs (10 atoms, 18 bands): from 4 s (112 irreducible k-points) to 6 s (654 irreducible k-points) on 4 vCPUs (AMD EPYC), summing to 15 s.", "Together these used 86 vCPU-minutes."]}}